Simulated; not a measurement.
{"formula": "Pu2OCl3", "space_group": "C2/m", "property": "magnetic ordering temperature, exchange couplings and magnons", "method": {"name": "r²SCAN+U (U = 1 eV on Pu) fit to collinear orders' energies, with a classical Monte Carlo", "program": "The DFT code and UppASD 6.0.2", "known_error": "Our tests had too few crystals with such spins to give its error."}, "notes": ["The couplings are from the energies of collinear orders, with the relaxed crystal held. 24 runs were made, in cells of up to 24 atoms. The k-meshes have 36 to 81 points.", "The Curie–Weiss temperature is much rougher than an ordering temperature, and can have the wrong sign where couplings compete.", "With the same couplings, quantum spins S would have mean-field and Curie–Weiss temperatures (S + 1)/S times as large as these classical ones.", "With a U the couplings and magnons may still be too strong. Classical spins order too low, which can hide that in the temperature.", "An element's sites are numbered as they come in the structure.", "The remaining notes are on the crystal's structure and ground state.", "r²SCAN+U can choose the wrong magnetic order, or give one to a crystal that really has none."], "caution": "Some of these results are doubtful; see the notes after them.", "values": {"neel_temperature_K": null}, "structure": {"cell": {"a": 15.741, "b": 4.026, "c": 10.439, "beta": 117.79}, "sites": [["Pu", "4i", 0.0907, 0, 0.4408], ["Pu", "4i", 0.3664, 0, 0.2085], ["O", "4i", 0.0762, 0, 0.6577], ["Cl", "4i", 0.1621, 0, 0.0076], ["Cl", "4i", 0.2698, 0, 0.383], ["Cl", "4i", 0.4483, 0, 0.7755]], "relaxed_in": "r²SCAN+U (U = 1 eV on Pu)", "starting_structure": "a calculated one from the Alexandria database"}, "ground_state": {"method": "r²SCAN+U", "program": "dft", "energy_above_hull_meV_per_atom": 15, "magnetic_order": "antiferromagnetic"}, "notes_on_the_results": {"notes": ["Because of the f moments of Pu, none of the figures below is given as a value.", "They are fitted to E = −Σ J e·e over pairs of unit vectors, so a positive J favours parallel spins. There are 16 couplings, out to 7.4 Å, which take in those of longer bonds. Of the couplings, 9 are too small to tell from none, and taken as none. The fit has no separate term for 3 bonds within that reach, the shortest at 6.84 Å, so their couplings are either missing or taken in by others. The fit misses the energies by 1.2 meV per spin, where those energies span 76 meV per spin. So large a misfit could hide weak couplings that matter, so the results are rough. The spins are Pu1 5.7 and Pu2 5.3 μB, by the orders' net moments. Spin–orbit coupling is left out, and the functional describes the f moments of Pu badly, so what follows may be far from the truth.", "The chief couplings in meV, each with the first atom's number of such neighbours and how their spins lie: Pu1–Pu1 −21.5 (1 at 3.60 Å, opposed), +11.8 (2 at 4.03 Å, parallel), −10.8 (2 at 5.40 Å, opposed); Pu1–Pu2 +23.9 (2 at 3.80 Å, parallel), +4.5 (2 at 3.95 Å, opposed); Pu2–Pu2 −17.1 (1 at 5.56 Å, opposed), +3.0 (2 at 6.86 Å, opposed).", "All of one atom's couplings add up to: Pu1 +105, Pu2 +49.8 meV. In such a sum each counts as positive where it favours this order. In the model, parallel spins lie 18 meV per spin above this order, with the structure held.", "In the model this order is stable against every small turn, so no spiral, canting or other order lies lower.", "In a classical Monte Carlo (UppASD) it orders at 14 K, against 335 K in mean field. Its couplings of over a twentieth of the strongest join the spins only into chains. The Monte Carlo's figure then rests on what little holds the order together, and on the shape of the sample that was simulated, so it isn't given as a value. Whether and where the real crystal orders would also depend on quantum fluctuations and on the anisotropy, which is left out. The Curie–Weiss temperature is +159 K for these classical spins.", "Magnons, by UppASD's linear spin-wave theory without anisotropy: their band is 45 meV wide, and long waves travel at 4.6 km/s in the fastest direction. The long waves' speed in the slowest direction couldn't be settled.", "The remaining notes are on the crystal's structure and ground state.", "The lowest calculated mixture of competing phases rests on the fitted energy of Pu, with which that metal's compounds can be off by 1 eV for each of its atoms. Alloys and other metal-rich compounds of Pu are left out in r²SCAN+U, and one of them might lower the mixture.", "The ground state's moments on plutonium are the spins alone, without the orbital moments that spin–orbit coupling brings. The real moments on plutonium, and their order, may be quite different, or they may vanish."]}, "run_times": {"this_property": ["r²SCAN+U single point, 24 runs (spin-polarised): from 1.8 min (24 atoms, 40 k-points) to 23 min (24 atoms, 45 k-points) on 16 vCPUs, summing to 2.7 h.", "UppASD, classical Heisenberg Monte Carlo temperature scan with the model's ground state and spin waves (8 spins and 32 couplings per cell, supercells of some thousands of spins): 20 s on 16 vCPUs (Intel Xeon).", "Together these used 44 vCPU-hours."]}}